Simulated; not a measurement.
{"formula": "VSiO3", "space_group": "C2/c", "property": "dielectric response", "method": {"name": "r²SCAN+U (U = 1 eV on V) finite displacements for the vibrations and the Born charges, by forces and Berry phases, and HSE06 perturbation theory for the electronic permittivity, at 0 K, in its magnetic order", "program": "dft", "known_error": "In our tests of this method on magnetic insulators in which HSE06 gave a value, most of them with a U, the electronic permittivity was typically 5% from the measured one (12 crystals, whose mean errors reached 10%), and the static one typically 7% (15, many measured at room temperature, whose mean errors reached 21%)."}, "notes": ["Perturbation theory here doesn't take r²SCAN with spin, so the electronic permittivity is HSE06's, on the same structure.", "The indices and the reflectance, at normal incidence, hold well below the gap and above the vibrations, and the polarisability is by Clausius and Mossotti's relation. A single permittivity is a mean over directions, and the single index and the reflectance follow from the mean electronic permittivity. The principal indices are listed lowest first, and the birefringence is their spread.", "Tensors have x along a and y in the plane of a and b, and a Born tensor is that of the atom at its site's listed position, with a row for each direction of the field. An element's sites are numbered in the structure's order.", "The listed frequencies are harmonic, at Γ and transverse, with each degenerate set given once. Stability away from Γ wasn't calculated.", "The remaining notes are on the crystal's structure and ground state.", "In our tests on oxides, the gap in r²SCAN with a U missed measured ones by 0.5 eV on average, and was about as often too wide as too narrow.", "r²SCAN+U can choose the wrong magnetic order, or give one to a crystal that really has none."], "values": {"static_permittivity": 6.44, "electronic_permittivity": 3.39, "ionic_permittivity": 3.05, "refractive_index": 1.84, "principal_refractive_indices": [1.796, 1.836, 1.889], "birefringence": 0.093, "reflectance_below_the_gap": 0.088, "electronic_polarisability_Å3_per_formula_unit": 5.57, "static_permittivity_tensor": [[6.47, 0, -0.08], [0, 6.12, 0], [-0.08, 0, 6.73]], "electronic_permittivity_tensor": [[3.23, 0, 0.01], [0, 3.37, 0], [0.01, 0, 3.57]], "born_charges_e": [{"site": "V1", "mean": 1.98, "tensor": [[1.87, 0, 0.13], [0, 2.21, 0], [0.11, 0, 1.88]]}, {"site": "V2", "mean": 2.14, "tensor": [[2.05, 0, 0.07], [0, 1.99, 0], [0.1, 0, 2.38]]}, {"site": "Si", "mean": 3.42, "tensor": [[3.53, 0.28, 0.17], [0.06, 3.29, 0.14], [0.15, 0.03, 3.44]]}, {"site": "O1", "mean": -1.79, "tensor": [[-1.59, -0.6, -0.34], [-0.55, -1.94, -0.29], [-0.29, -0.14, -1.83]]}, {"site": "O2", "mean": -1.8, "tensor": [[-2.3, -0.04, -0.23], [0, -1.55, 0.04], [-0.24, 0.02, -1.56]]}, {"site": "O3", "mean": -1.89, "tensor": [[-1.59, -0.16, 0.29], [-0.21, -1.9, -0.46], [0.27, -0.48, -2.18]]}], "infrared_active_frequencies_cm-1": [182, 218, 226, 243, 253, 287, 316, 326, 346, 357, 382, 406, 427, 441, 473, 477, 482, 521, 563, 652, 727, 848, 892, 904, 915, 1040, 1054], "permittivity_that_each_adds": [0.09, 0.04, 0.01, 0.04, 0.14, 0.05, 0.41, 0.02, 0.06, 0.07, 0.0, 0.04, 0.0, 0.12, 0.09, 0.29, 0.59, 0.01, 0.02, 0.15, 0.08, 0.2, 0.04, 0.05, 0.23, 0.11, 0.11], "other_optical_frequencies_cm-1": [142, 162, 182, 185, 190, 202, 206, 255, 299, 310, 333, 348, 374, 389, 390, 408, 437, 452, 498, 524, 531, 576, 667, 745, 848, 875, 914, 959, 1017, 1036], "highest_polar_longitudinal_frequency_cm-1": 1130}, "structure": {"cell": {"a": 9.578, "b": 8.985, "c": 4.973, "beta": 100.28}, "sites": [["V", "4e", 0, 0.0936, 0.25], ["V", "4e", 0, 0.7263, 0.25], ["Si", "8f", 0.2007, 0.4103, 0.2916], ["O", "8f", 0.1248, 0.2679, 0.1453], ["O", "8f", 0.1272, 0.0928, 0.6483], ["O", "8f", 0.1475, 0.4434, 0.5891]], "relaxed_in": "r²SCAN+U (U = 1 eV on V)", "starting_structure": "a calculated one from the Materials Project"}, "ground_state": {"method": "r²SCAN+U", "program": "dft", "energy_above_hull_meV_per_atom": 19, "magnetic_order": "antiferromagnetic"}, "notes_on_the_results": {"notes": ["Of the 3.05 that the ions add to the mean permittivity, 0.59 comes from the vibration at 482 cm⁻¹ (kinetic energy 70% O and 21% Si), 0.41 from that at 316 cm⁻¹ (58% O, 29% V and 13% Si) and 0.29 from that at 477 cm⁻¹ (86% O). The lowest vibration that adds 0.1 or more is at 253 cm⁻¹ (65% V and 27% O), and adds 0.14. The polar vibrations' mean frequency, weighted by what each adds and taken over inverse squares, is 426 cm⁻¹. That leaves out those under 218 cm⁻¹, which together add only 0.09.", "The lowest optical vibration's kinetic energy is 43% V, 33% O and 24% Si, and the highest one's 59% O and 41% Si.", "The structure's symmetry forbids piezoelectricity.", "For comparison, the crystal was relaxed again and calculated wholly in PBEsol, with a U of 2.4 eV on V. Its volume there is 0.5% smaller. That gives a mean electronic permittivity of 3.82 and a static one of 6.97, with the lowest vibration at 139 cm⁻¹. That relaxation, and any run in PBEsol with phonons or Berry phases, count in this record's times, but not in its values."]}, "run_times": {"this_property": ["r²SCAN+U finite-difference Γ-point phonons with their ground state (20 atoms, 75 k-points, spin-polarised): 23 min on 16 vCPUs (AMD EPYC).", "r²SCAN+U single point with Berry-phase polarisation, 31 runs (20 atoms, 150 k-points, spin-polarised): 81 s to 2.8 min each on 16 vCPUs (AMD EPYC), summing to 63 min.", "HSE06 single point (20 atoms, 24 k-points, spin-polarised): 47 s on 16 vCPUs (AMD EPYC).", "HSE06 DFPT permittivity and Born charges with their ground state (20 atoms, 24 k-points, spin-polarised): 17 min on 32 vCPUs (AMD EPYC).", "PBEsol+U single point (20 atoms, 48 k-points, spin-polarised): 33 s on 4 vCPUs (AMD EPYC).", "PBEsol+U single point (20 atoms, 196 k-points, spin-polarised): 19 s on 16 vCPUs (AMD EPYC).", "PBEsol+U relaxation (20 atoms, 48 k-points, spin-polarised, 5 steps): 17 s on 16 vCPUs (AMD EPYC).", "PBEsol+U single point with band energies, 2 runs (20 atoms, 196 k-points, spin-polarised): 23 s (bands at 15 k-points) and 42 s (bands at 105 k-points) on 16 vCPUs (AMD EPYC).", "PBEsol+U DFPT Γ-point phonons, permittivity and Born charges with their ground state (20 atoms, 75 k-points, 144-point k-mesh for the field's response in a reduced basis, spin-polarised): 23 min on 16 vCPUs (AMD EPYC).", "Together these used 39 vCPU-hours."]}}